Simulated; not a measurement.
{"formula": "YAgBi2S5", "space_group": "Cmc2_1", "property": "lattice thermal conductivity", "of": {"temperature_K": 600}, "method": {"name": "the phonons' Boltzmann equation with three-phonon, four-phonon and isotope scattering, and wave-like tunnelling between branches, on forces from r²SCAN+rVV10", "program": "The DFT code, phono3py 4.13 and FourPhonon 1.3, with our own scripts for the force constants", "known_error": "In our tests near 300 K, some in PBEsol, crystals that were too anharmonic for this method or had imaginary modes came out at 0.3 to 4 times the measured value."}, "notes": ["The crystal is taken as perfectly ordered, and any mixing of its elements on one kind of site, as in a solid solution, would usually lower the conductivity, and greatly if their masses differ widely.", "An element's sites are numbered in the order in which the structure lists them.", "Wavevectors q are in the reciprocal axes of the conventional cell.", "The vibrations are calculated without spin–orbit coupling, which can shift them with such heavy atoms.", "The remaining notes are on the crystal's structure and ground state.", "The ground state's two gaps alone don't show whether spin–orbit coupling has inverted the bands.", "r²SCAN+rVV10 puts Cu's and Ag's filled d levels too high, so such a compound's gap is typically 0.6 to 1.1 eV too narrow, and can close.", "With spin–orbit coupling a gap in r²SCAN+rVV10 is usually too narrow, unless the bands are inverted, so it needn't be nearer the real one than the gap without."], "caution": "Some of these results are doubtful; see the notes after them.", "structure": {"cell": {"a": 4.001, "b": 17.246, "c": 12.739}, "sites": [["Ag", "4a", 0, 0.0488, 0], ["Y", "4a", 0, 0.2949, 0.4636], ["Bi", "4a", 0, 0.3635, 0.7813], ["Bi", "4a", 0, 0.3932, 0.1983], ["S", "4a", 0, -0.0064, 0.1751], ["S", "4a", 0, 0.1368, 0.4231], ["S", "4a", 0, 0.1953, 0.1046], ["S", "4a", 0, 0.2141, 0.8092], ["S", "4a", 0, 0.4433, 0.3885]], "relaxed_in": "r²SCAN+rVV10", "starting_structure": "a calculated one from the Alexandria database"}, "values": {"conductivity_W_per_m_K": null}, "ground_state": {"method": "r²SCAN+rVV10", "program": "dft", "energy_above_hull_meV_per_atom": 62, "magnetic_order": "none"}, "notes_on_the_results": {"notes": ["The conductivity isn't settled, since in displacements as large as thermal motion's at 600 K the cubic forces are 30.5% of the harmonic ones, and we trust force constants of the lattice at rest only up to 30%. The fitted force constants give no imaginary phonon.", "Its phonons' widths are on average 49.0% of their frequencies, counting none as over 100%, where we trust this perturbation theory only up to 8%. Without four-phonon scattering, whose calculated rates are unsure once they are so high, the mean width would be 27.6%. Much of the heat would pass by tunnelling between modes, which this method overestimates in a crystal of weakly bound layers, chains or molecules. The solution itself came to 0.30 W/(m K), as a mean over directions. That and the figures below may be far off, and count as no values. In our tests, crystals that were too anharmonic mostly came out at 0.4 to 0.9 times their measured conductivities, but CuI at 4 times. The force constants were fitted to the forces in 78 randomly displaced supercells, with Born charges found by perturbation theory with r²SCAN.", "By direction, the solution came to 0.38 W/(m K) along a, 0.25 along b and 0.28 along c. The lowest isn't settled, since much of it is tunnelling between modes, which this method overestimates across weakly bound layers or chains.", "The heat capacity is 1.67 MJ/(m³ K). In displacements as large as classical thermal motion's, the cubic forces are 30% of the harmonic ones. The strongest bonds set that figure, which says little of a loosely held atom. Over all the modes, most of which carry little heat, the phonons' widths are on average 49.0% of their frequencies, and would be 27.6% without four-phonon scattering. Four-phonon collisions make 37% of the scattering of those that carry the heat.", "Half of the heat is carried by phonons below 81 cm⁻¹, and nine tenths below 234, in a spectrum that reaches 333. Half is carried by free paths of over 0.19 nm, in modes that hold 6.7% of the heat capacity. Half is carried by phonons that are faster than 0.97 km/s, and half by those that live longer than 0.17 ps. These medians follow whichever modes still carry the heat, so more scattering can raise them.", "By frequency, in steps of 50 cm⁻¹ from zero, the shares of the heat are 19, 41, 16, 7, 10 and 5%, with 2% above 300. By branch, counted from the lowest at each wavevector, the first 6 carry 4, 1, 1, 3, 2 and 2%, and the other 48 together 88%.", "These are the 8 modes with the largest shares of the heat on this mesh of 390 wavevectors, each with its number of equivalent wavevectors, its frequency, speed and lifetime, and their joint share: branch 1 at q = (0, 1/3, 0), ×2, 6 cm⁻¹, 0.84 km/s, 6.9 ps, 1.6%; branch 4 at q = (0, 1/3, 0), ×2, 15 cm⁻¹, 2.2 km/s, 0.98 ps, 1.5%; branch 12 at q = (2/13, 0, 0), ×2, 51 cm⁻¹, 2.5 km/s, 0.97 ps, 1.2%; branch 12 at q = (2/13, 0, 1/5), ×4, 51 cm⁻¹, 2.3 km/s, 0.61 ps, 1.2%; branch 1 at q = (0, 0, 1/5), ×2, 5 cm⁻¹, 0.85 km/s, 5.8 ps, 1.0%; branch 7 at q = (2/13, 0, 2/5), ×4, 42 cm⁻¹, 1.7 km/s, 0.73 ps, 0.8%; branch 19 at q = (2/13, 2/3, 2/5), ×8, 98 cm⁻¹, 2.3 km/s, 0.20 ps, 0.8%; branch 4 at q = (1/13, 1, 0), ×2, 26 cm⁻¹, 2.6 km/s, 0.63 ps, 0.7%. The modes nearest Γ also stand for the longer waves that the mesh misses, so their shares, and those of the lowest frequencies, depend on the mesh. The four-phonon rates are sampled at random, so the lifetime and share of a mode that is scattered mostly that way can be far off.", "It would be 12% higher without four-phonon scattering, the same with one isotope of each element, and the same by relaxation times, which treat every collision as resisting the flow. Tunnelling between modes gives 90% of it, or 0.27 W/(m K), which is left out of the shares of the heat above. In grains of 100 nm, whose walls scatter every phonon, it is 0.30 W/(m K), or 100% as much. That includes 0.27 W/(m K) of tunnelling, which was calculated again with the walls' scattering added to the modes' widths. Of the heat in those grains, tunnelling aside, half is carried below 82 cm⁻¹ and nine tenths below 235, and the lowest three branches carry 5%. Tunnelling isn't calculated again for the mean values without four-phonon scattering and with one isotope of each element, but is held at 0.27 W/(m K).", "By the fitted force constants, the lowest optical mode at Γ is 11 cm⁻¹, moving the atoms mostly along a, with 78% of its kinetic energy on Bi (71% on Bi1); and the lowest mode of the waves that double the cell, at q = (1/2, 1/2, 0), is 8 cm⁻¹, with 95% of its kinetic energy on Ag. Under 40 cm⁻¹ the fit can be off by tens of cm⁻¹, and can hide a weak instability. A mode can be low because its atoms are heavy, so these shares needn't show which atom is held most loosely.", "At 600 K its phonons are strongly damped. Heat then also shifts their frequencies, which is left out, and can change the value by a third or more.", "Its harmonic spectrum, by frozen waves, leaves it unsettled whether any mode is imaginary. The lowest came out at 5i cm⁻¹ at q = (1/2, 1/2, 0).", "The remaining notes are on the crystal's structure and ground state.", "The crystal's relaxation moved far from the starting structure."]}, "run_times": {"this_property": ["Drawing of randomly displaced supercells: 2 s on 4 vCPUs (AMD EPYC).", "r²SCAN+rVV10 single point, 82 runs: from 10 s (54 atoms, 2×2×2 k-mesh) to 70 s (90 atoms, 12 k-points) on 16 vCPUs, summing to 34 min.", "r²SCAN DFPT permittivity and Born charges with their ground state (18 atoms, 81 k-points, 300-point k-mesh for the density and further k-points of its own for the field's response): 3.4 min on 16 vCPUs (Intel Xeon).", "phono3py and FourPhonon, phonon Boltzmann transport with three-phonon scattering and randomly sampled four-phonon processes, after a fit of force constants to given forces (18 atoms, 390 three-phonon q-points): 3.9 min on 16 vCPUs (AMD EPYC).", "Together these used 11 vCPU-hours."]}}